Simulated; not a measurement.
{"formula": "CoIn2SnO6", "space_group": "R3", "property": "effective masses", "method": {"name": "r²SCAN+U without spin–orbit coupling or phonons, as the bare bands' conductivity masses, averaged over each edge's carriers at 300 K", "program": "The DFT code and BoltzTraP2 26.3.1"}, "notes": ["A carrier's mass is the harmonic mean over directions.", "The distance to the next band is the least at one k-point, among the states within 0.1 eV of the edge.", "The masses are averaged over magnetic domains.", "The moments are held in their order, which a real crystal may have lost at 300 K. Another order, even of nearly the same energy, can halve or double a heavy mass.", "These masses can depend strongly on the U, and with the same U two codes differed by a quarter in one of our tests. Real carriers in such a crystal may hop as small polarons, which are left out.", "The remaining notes are on the crystal's structure and ground state.", "In our tests on oxides, the gap in r²SCAN with a U missed measured ones by 0.5 eV on average, and was about as often too wide as too narrow.", "r²SCAN+U can choose the wrong magnetic order, or give one to a crystal that really has none."], "caution": "Some of these results are doubtful; see the notes after them.", "values": {"electron_mass_mₑ": 0.24, "electron_masses_by_direction_mₑ": {"in the ab plane": 0.23, "along c": 0.25}, "electron_density_of_states_mass_mₑ": 0.23, "effective_density_of_conduction_states_at_300_K_per_cm3": 2.8e+18, "distance_to_the_next_conduction_band_of_its_spin_eV": 2.23, "hole_mass_mₑ": 5.8, "hole_masses_by_direction_mₑ": {"in the ab plane": 4.8, "along c": 10}, "hole_density_of_states_mass_mₑ": 5.8, "effective_density_of_valence_states_at_300_K_per_cm3": 3.5e+20, "distance_to_the_next_valence_band_of_its_spin_eV": 0.04}, "structure": {"cell": {"a": 5.403, "c": 14.303}, "sites": [["Co", "3a", 0, 0, 0], ["In", "3a", 0, 0, 0.2167], ["In", "3a", 0, 0, 0.718], ["Sn", "3a", 0, 0, 0.5067], ["O", "9b", 0.0121, 0.7124, 0.6056], ["O", "9b", 0.0205, 0.3131, 0.1075]], "relaxed_in": "r²SCAN+U (U = 2.3 eV on Co)", "starting_structure": "a calculated one from the Alexandria database"}, "ground_state": {"method": "r²SCAN+U", "program": "dft", "energy_above_hull_meV_per_atom": 26, "magnetic_order": "antiferromagnetic"}, "notes_on_the_results": {"notes": ["The magnetic cell is twice as large as the crystal's primitive cell. That folds the bands, so the next band can be the same one, brought from another wavevector."], "on_the_method": {"known_error": "We have no test on magnets or on bands as narrow as its holes', whose masses depend strongly on the functional and the U, and whose real carriers often hop as small polarons."}}, "run_times": {"this_property": ["r²SCAN+U single point with band energies, 5 runs (20 atoms, 200 k-points, spin-polarised): from 95 s (bands at 110 k-points) to 2.7 min (bands at 320 k-points) on 16 vCPUs (AMD EPYC), summing to 11 min.", "BoltzTraP2, band interpolation and Boltzmann transport (20 atoms, 8 bands, 603 irreducible k-points): 8 s on 4 vCPUs (AMD EPYC).", "Together these used 2.9 vCPU-hours."]}}